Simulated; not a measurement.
{"formula": "MnTiO3", "space_group": "R-3", "property": "the band gap as a Kohn–Sham gap plus an explicit derivative discontinuity", "method": {"name": "the GLLB-SC potential, starting from the crystal as relaxed in r²SCAN+U (U = 1.7 eV on Mn and 1.4 eV on Ti)", "program": "GPAW 26.7.0", "run_in": "GLLB-SC", "in_general": "Kuisma and colleagues' potential (2010) models exact exchange, and jumps when an electron is added. It runs self-consistently on the ground state's structure, in any antiferromagnetic order, without spin–orbit coupling. Against measured gaps (Tran and Blaha's list, 2017), at measured cells, ours err by 0.35 eV without bias for 29 common s–p semiconductors. They average 0.8 eV too high for 19 wide-gap insulators, and 0.9 too low for four copper(I) compounds. GPAW gives the levels and the discontinuity, and our own scripts find the band edges. Any check in JDFTx uses pseudopotentials from an atomic solver of our own, since it can't read GPAW's files.", "caveats": ["GLLB-SC is erratic for antiferromagnets. In our tests Fe₂O₃'s gap lay 2.8 eV over the measured one, and those of MnO, Cr₂O₃, CoO and NiO 0.3 to 1.3 under."]}, "notes": ["GLLB-SC is erratic for antiferromagnets. In our tests Fe₂O₃'s gap lay 2.8 eV over the measured one, and those of MnO, Cr₂O₃, CoO and NiO 0.3 to 1.3 under. Where a second program found a gap too, that differed from GPAW's by up to 0.9 eV."], "values": {"band_gap_in_GLLB-SC_in_eV": 4.35, "excess_of_the_least_direct_gap_over_the_band_gap_in_GLLB-SC_in_eV": 0.05}, "structure": {"cell": {"a": 5.143, "c": 14.29}, "sites": [["Mn", "6c", 0, 0, 0.1408], ["Ti", "6c", 0, 0, 0.3525], ["O", "18f", 0.015, 0.3775, 0.9227]], "relaxed_in": "r²SCAN+U (U = 1.7 eV on Mn and 1.4 eV on Ti)", "starting_structure": "a measured one from the Crystallography Open Database"}, "notes_on_the_results": {"notes": ["Band gap in GLLB-SC, by GPAW, on the structure and in the magnetic order that r²SCAN+U gave: 4.35 eV, indirect, from a point near k = (0.46, −0.06, 0.65) to a point near k = (0.08, 0.4, 0.57). The least direct gap is 4.40 eV, at a point near k = (0.08, 0.41, 0.07). Here k is in the reciprocal axes of the conventional cell.", "The Kohn–Sham levels lie 3.46 eV apart, and the derivative discontinuity raises the empty ones by 0.89 eV.", "Band gap in r²SCAN+U itself, by our DFT code in the ground state: 2.64 eV, indirect, from a point near k = (0.43, −0.03, 0.73) to a point near k = (0.09, 0.39, 0.54).", "Moments within atomic spheres in GLLB-SC: Mn 4.65 μB (r²SCAN+U has 4.15)."]}, "run_times": {"this_calculation": ["GPAW, GLLB-SC ground state and band-edge search (10 atoms, 98 k-points, spin-polarised): 3.7 min on 16 vCPUs (AMD EPYC)."]}}